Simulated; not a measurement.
{"formula": "LiPbInO4", "space_group": "Imma", "property": "effective masses", "method": {"name": "r²SCAN without spin–orbit coupling or phonons, as the bare bands' conductivity masses, averaged over each edge's carriers at 300 K", "program": "The DFT code and BoltzTraP2 26.3.1", "known_error": "In our tests against HSE06 with spin–orbit coupling, r²SCAN's mean masses were 8% off for the electrons of 12 semiconductors and 13% off for the holes of nine, which were mostly too light."}, "notes": ["A carrier's mass is the harmonic mean over directions.", "The distance to the next band is the least at one k-point, among the states within 0.1 eV of the edge.", "The remaining notes are on the crystal's structure and ground state.", "The gap of an oxide of Zn, Cd, In or tetravalent Sn in r²SCAN is often half the real one."], "structure": {"cell": {"a": 6.397, "b": 6.526, "c": 9.088}, "sites": [["Li", "4e", 0, 0.25, 0.6314], ["Pb", "4a", 0, 0, 0], ["In", "4c", 0.25, 0.25, 0.25], ["O", "8h", 0, 0.0224, 0.2378], ["O", "8i", 0.2332, 0.25, 0.0079]], "relaxed_in": "r²SCAN", "starting_structure": "a calculated one from the Alexandria database"}, "values": {"electron_mass_mₑ": 0.35, "electron_masses_by_direction_mₑ": {"along b": 0.34, "along c": 0.35, "along a": 0.37}, "electron_density_of_states_mass_mₑ": 0.34, "effective_density_of_conduction_states_at_300_K_per_cm3": 5e+18, "conduction_bottom_at": "Γ", "distance_to_the_next_conduction_band_eV": 1.81, "hole_mass_mₑ": 2.4, "hole_masses_by_direction_mₑ": {"along a": 0.89, "along c": 15, "along b": 22}, "hole_density_of_states_mass_mₑ": 5.2, "effective_density_of_valence_states_at_300_K_per_cm3": 3e+20, "valence_top_at": "Γ", "distance_to_the_next_valence_band_eV": 0.02}, "ground_state": {"method": "r²SCAN", "program": "dft", "energy_above_hull_meV_per_atom": 11, "magnetic_order": "none"}, "run_times": {"this_property": ["r²SCAN single point with band energies, 2 runs (14 atoms, 48 k-points): 9 s (bands at 58 k-points) and 12 s (bands at 41 k-points) on 4 vCPUs (Intel Xeon).", "r²SCAN single point with band energies, 4 runs (14 atoms, 48 k-points): from 7 s (bands at 281 k-points) to 28 s (bands at 320 k-points) on 16 vCPUs, summing to 63 s.", "BoltzTraP2, band interpolation and Boltzmann transport (14 atoms, 9 bands, 606 irreducible k-points): 25 s on 4 vCPUs (AMD EPYC).", "Together these used 20 vCPU-minutes."]}}